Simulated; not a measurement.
{"formula": "Ag2GeTe2S", "space_group": "Cmc2_1", "property": "point defect", "of": {"defect": "S on Te's site"}, "method": {"name": "r²SCAN+rVV10 supercell at one k-point, searched from several starting structures in PBEsol, corrected for its size, and set against HSE06's band edges", "program": "VASP 6.6.1, with our DFT code for the band edges and the permittivity, and pydefect 0.10.1 for the correction"}, "notes": ["An electron that might trap itself beside it wasn't sought. Only the nearest neighbours are listed, so longer bonds may be left out.", "The remaining notes are on the crystal's structure and ground state.", "r²SCAN+rVV10 puts Cu's and Ag's filled d levels too high, so such a compound's gap is typically 0.6 to 1.1 eV too narrow, and can close."], "caution": "Some of these results are doubtful; see the notes after them.", "structure": {"cell": {"a": 13.102, "b": 7.352, "c": 6.824}, "sites": [["Ag", "8b", 0.1386, 0.1679, 0], ["Ge", "4a", 0, 0.355, 0.4977], ["Te", "8b", 0.1633, 0.1932, 0.3988], ["S", "4a", 0, 0.3616, 0.8517]], "relaxed_in": "r²SCAN+rVV10", "starting_structure": "a calculated one from the Alexandria database"}, "values": {"stable_charges": null, "transition_levels": null, "formation_energy_with_fermi_level_at_valence_band_top_eV": null, "formation_energy_with_fermi_level_in_mid_gap_eV": null}, "ground_state": {"method": "r²SCAN+rVV10", "program": "our DFT code", "energy_above_hull_meV_per_atom": 59, "magnetic_order": "none"}, "notes_on_the_results": {"notes": ["Charges from +2 to −4 were calculated, in a supercell of 48 atoms whose images lie 10.0 Å apart. There, at one mean-value k-point, away from Γ, VASP relaxed 23 defect structures with PBEsol, and then, with r²SCAN+rVV10, the best at each charge that the defect held. A relaxation stops, often at its first step in the second functional, once it is predicted to gain under 4 meV more in the first or 8 meV in the second, and that gain is counted. One that runs out of steps may have up to 50 meV left. The size correction (after Kumagai and Oba) uses a static permittivity of 12.4 to 16.2 by axis, from our DFT code's perturbation theory with r²SCAN. That functional gives this crystal a direct gap of only 0.48 eV, so the permittivity is a rough one, from a coarse k-mesh that avoids the points of high symmetry.", "The band edges are HSE06's, by our DFT code, 0.7 eV apart. Aligned by the mean electrostatic potential, HSE06's valence-band top lies 0.29 eV below r²SCAN+rVV10's, and its conduction-band bottom 0.16 eV above r²SCAN+rVV10's, whose gap is 0.23 eV with the supercell's settings. These values leave out spin–orbit coupling, which narrows the ground state's gap by 0.03 eV. Unless it is said below, a deep level stays put while those edges move, so its depth changes by that edge's shift.", "The defect's levels aren't settled, since at a charge of −2 and −3 the whole cell rearranged. Started from the same rearrangement, the perfect supercell gains nothing that matters in PBEsol, so the rearrangement is the defect's own, and reaches too far for this cell.", "The study goes on without counting those runs of the defect, so none of the numbers below is settled. That leaves no calculated state at a charge of −2 and −3, though one there may be stable. It may lie far lower, so any formation energy below may be far too high, and any charge beyond those that were calculated is a guess. As the Fermi level rises through the gap, the defect's charge goes from 0 to −1. (0/−1) lies 0.66 eV above the valence-band top and 0.02 eV below the conduction-band bottom.", "At a charge of 0, it has 1 Ge at 2.22 Å and 3 Ag at 2.54 to 2.66 Å, where Te had 1 Ge at 2.54 Å and 3 Ag at 2.75 to 2.87 Å. At a charge of −1, with one unpaired electron and 61% of the atoms' spin on one Ge, one S and two Te, it has 1 Ge at 2.21 Å and 3 Ag at 2.53 to 2.65 Å, where Te had 1 Ge at 2.54 Å and 3 Ag at 2.75 to 2.87 Å.", "Formation energy, not settled: 0.15 eV with the Fermi level in mid-gap (0.15 eV at the valence-band top and 0.12 eV at the conduction-band bottom), under the conditions of growth that favour the defect most, with chemical potentials, counted from the elements at 0 K, of −0.53 eV for S and 0.00 eV for Te, in equilibrium with elemental Te, solid GeS₂ from the Materials Project and solid GeTe from Alexandria. These energies put the crystal 59 meV per atom above its competing phases of other formulas, so it is taken as level with them, which narrows the chemical potentials' range or fixes them.", "At a charge of −3 and −4 at least one starting structure didn't settle, or rearranged the whole cell, and is left out.", "These further numbers aren't settled. A state at a charge of −2 isn't counted, since the whole cell rearranged. A state at a charge of −3 isn't counted, since the whole cell rearranged, and some of the charge is in a band. If they are counted, then by r²SCAN+rVV10's own states, at 0, −1, −2 and −3, (0/−2) lies 0.13 eV below the conduction-band bottom, and the uncounted state at a charge of −3 misses being stable by 0.32 eV. A carrier in a wide orbital is counted from its band edge there, and moves with it from r²SCAN to HSE06. The energy of so spread a hole depends on the cell. At its one k-point, the perfect crystal's highest filled level lies 0.20 eV below the valence-band top."], "on_the_method": {"known_error": "This sort of defect wasn't checked systematically, but donors' levels deeper than 0.1 eV were 0.4 eV from measured ones on average, and anion vacancies' 0.6 eV; formation energies were 0.5 eV off for Schottky and Frenkel pairs, nearly all in halides, and a like calculation of neutral oxygen vacancies was 0.8 eV off."}}, "run_times": {"this_property": ["Our DFT code, r²SCAN single point, 2 runs (12 atoms): 17 s (36 k-points) and 28 s (120 k-points) on 4 vCPUs (AMD EPYC).", "Our DFT code, r²SCAN single point with band energies, 2 runs (12 atoms, 72 k-points): 29 s (bands at 22 k-points) and 3.0 min (bands at 86 k-points) on 4 vCPUs (AMD EPYC).", "Our DFT code, HSE06 single point with band energies, 2 runs (12 atoms, 48 k-points): 3.8 min (bands at 4 k-points) and 3.8 min (bands at 5 k-points) on 16 vCPUs (AMD EPYC).", "Our DFT code, HSE06 single point (12 atoms, 48 k-points): 2.4 min on 16 vCPUs (AMD EPYC).", "Our DFT code, r²SCAN single point with band energies (12 atoms, 64 k-points, bands at 4 k-points): 19 s on 4 vCPUs (AMD EPYC).", "Our DFT code, r²SCAN DFPT permittivity and Born charges with their ground state (12 atoms, 36 k-points): 4.6 min on 16 vCPUs (AMD EPYC).", "Our DFT code, r²SCAN DFPT Γ-point phonons with their ground state (12 atoms, 36 k-points): 36 min on 16 vCPUs (AMD EPYC).", "pydefect, finite-size charge corrections, 23 runs: 1 to 3 s each on 4 vCPUs, summing to 53 s.", "Its runs, timed or not, include those on the perfect crystal, and any on an element, but not those behind its hull of competing phases."]}}